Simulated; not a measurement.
{"formula": "BaSnS3", "space_group": "Pnma", "property": "point defect", "of": {"defect": "interstitial S"}, "method": {"name": "HSE06 supercell at one k-point, with the atoms held where r²SCAN+rVV10 left them after a search in PBEsol, and corrected for its size", "program": "VASP 6.6.1, with our DFT code for the band gap and the permittivities, and pydefect 0.10.1 for the correction"}, "notes": ["Charges from +2 to −2 were calculated, in a supercell of 80 atoms whose images lie 11.6 Å apart. There, at one mean-value k-point, away from Γ, VASP relaxed 16 defect structures with PBEsol, and then, with r²SCAN+rVV10, the best at each charge that the defect held. A relaxation stops, often at its first step in the second functional, once it is predicted to gain under 4 meV more in the first or 8 meV in the second, and that gain is counted. One that runs out of steps may have up to 50 meV left. The size correction (after Kumagai and Oba) uses a static permittivity of 12 to 20 by axis.", "Each charge's spin was chosen at a k-point that splits degenerate levels, and in PBEsol unless another came close there, so a higher one may be the true one. Only its likeliest places were calculated, so a lower one may have been missed. Only the nearest neighbours are listed, so longer bonds may be left out.", "The remaining notes are on the crystal's structure and ground state.", "The gap in r²SCAN+rVV10 is typically 20 to 30% too narrow, by our tests."], "caution": "Some of these results are doubtful; see the notes after them.", "values": {"host_band_gap_eV": 1.69, "stable_charges": [2, 1, 0], "transition_levels": [{"charges": "+2/+1", "above_valence_band_eV": 0.5, "below_conduction_band_eV": 1.18}, {"charges": "+1/0", "above_valence_band_eV": 0.7, "below_conduction_band_eV": 0.98}]}, "structure": {"cell": {"a": 8.533, "b": 3.933, "c": 14.56}, "sites": [["Ba", "4c", 0.0775, 0.25, 0.174], ["Sn", "4c", 0.3322, 0.25, 0.9427], ["S", "4c", 0.21, 0.25, 0.7903], ["S", "4c", 0.3387, 0.25, 0.5025], ["S", "4c", 0.4719, 0.25, 0.1011]], "relaxed_in": "r²SCAN+rVV10", "starting_structure": "a calculated one from the Materials Project"}, "ground_state": {"method": "r²SCAN+rVV10", "program": "our DFT code", "energy_above_hull_meV_per_atom": 0, "magnetic_order": "none"}, "notes_on_the_results": {"notes": ["VASP then ran HSE06 on five of the defect's structures and on the perfect cell, with the atoms held. Those are the states that were stable in r²SCAN or might become so, and the hybrid hasn't tested any other charge. The valence-band top is the perfect cell's highest level, moved by r²SCAN's step from its k-point to the true top, and the gap of 1.7 eV is HSE06's by our DFT code. These values leave out spin–orbit coupling, which hardly changes the ground state's gap.", "As the Fermi level rises through the gap, the defect's charge goes from +2 to +1, then 0. (+2/+1) lies 0.50 eV above the valence-band top and 1.18 eV below the conduction-band bottom. (+1/0) lies 0.70 eV above the valence-band top and 0.98 eV below the conduction-band bottom. No negative state was found to be stable in the gap (though the crossing (0/−1) lies only 0.15 eV inside the conduction band).", "Counting from the valence-band top, the study from r²SCAN+rVV10's energies, in the same gap, has (+2/+1) at 0.29 eV; (+1/0) at 0.88 eV.", "At a charge of 0, it has 1 S at 2.04 Å, and one S atom has moved 0.9 Å away from it. At a charge of +1, with one unpaired electron and 77% of the atoms' spin on four S, it has 1 S at 1.97 Å, and one S atom has moved 0.8 Å away from it. At a charge of +2, it has 2 S at 2.02 to 2.13 Å, and one S atom has moved 0.7 Å off its site.", "The charge +1 is stable by only 0.10 eV, which is within this method's error, so it may not be stable at all."], "on_the_method": {"known_error": "This sort of defect wasn't checked systematically, but donors' levels deeper than 0.1 eV were 0.3 eV from measured ones on average, and anion vacancies' 0.5 eV."}}, "run_times": {"this_property": ["Our DFT code, r²SCAN single point, 2 runs (20 atoms): 16 s (20 k-points) and 21 s (84 k-points) on 4 vCPUs (AMD EPYC).", "Our DFT code, r²SCAN single point with band energies, 2 runs (20 atoms, 20 k-points): 7 s (bands at 25 k-points) and 12 s (bands at 46 k-points) on 16 vCPUs (AMD EPYC).", "Our DFT code, r²SCAN single point with band energies (20 atoms, 20 k-points, bands at 7 k-points): 9 s on 4 vCPUs (AMD EPYC).", "Our DFT code, HSE06 single point with band energies (20 atoms, 32 k-points, bands at 4 k-points): 2.7 min on 32 vCPUs (AMD EPYC).", "Our DFT code, r²SCAN single point with band energies (20 atoms, 42 k-points, bands at 4 k-points): 19 s on 4 vCPUs (AMD EPYC).", "Our DFT code, r²SCAN DFPT Γ-point phonons, permittivity and Born charges with their ground state (20 atoms, 48 k-points, further k-points of its own for the field's response): 87 s on 16 vCPUs (AMD EPYC).", "pydefect, finite-size charge corrections, 19 runs: 2 to 3 s each on 4 vCPUs, summing to 44 s.", "Its runs, timed or not, include those on the perfect crystal, and the semilocal search for the defect's structures."]}}